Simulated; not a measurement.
{"formula": "Sr2VO4", "space_group": "Pna2_1", "property": "surface energy and band edges", "of": {"face": "(1 0 0)", "terminations": ["O, with SrO at 0.11 Å, V at 0.33 Å, O at 0.61 Å, O at 0.82 Å, V at 1.09 Å, SrO at 1.32 Å, O at 1.42 Å, O at 2.28 Å, Sr at 2.39 Å, SrO at 2.52 Å, SrO at 3.55 Å, VO at 3.83 Å, O at 4.05 Å, O at 4.39 Å, VO at 4.61 Å, SrO at 4.89 Å, SrO at 5.92 Å, Sr at 6.05 Å, O at 6.16 Å and O at 7.01 Å beneath it as cut", "O, with Sr at 0.12 Å, SrO at 0.24 Å, SrO at 1.27 Å, VO at 1.55 Å, O at 1.77 Å, O at 2.11 Å, VO at 2.33 Å, SrO at 2.61 Å, SrO at 3.64 Å, Sr at 3.77 Å, O at 3.88 Å and SrO2 at 4.81 Å beneath it as cut"]}, "method": {"name": "r²SCAN+U (U = 1 eV on V) on a slab", "program": "dft", "known_error": "Magnets with a gap are untested, and on ten faces of other crystals ionisation energies were on average 0.8 eV too low in r²SCAN and 0.4 eV off in HSE06, and up to 1.7 and 1.1 too low. No slab in those tests had a U."}, "notes": ["The slab was started in the crystal's magnetic order, and no other was tried at the face.", "The band edges are the crystal's own, and leave out the face's states in the gap, which either side may hold.", "The moments are sizes, for each element's outermost atoms, however deep those lie. Each is within a sphere whose radius is about 0.4 of its atom's shortest bond, so a change in that bond at the face changes the value by that alone.", "The cut breaks 18.7 Sr–O (2.46 to 2.93 Å) and 3.4 V–O (1.78 to 2.37 Å) bonds per nm², for the two new faces together.", "The slab's two sides differ, so its energy and stress are their means, and any pair of numbers is in the order of the terminations.", "The slab is bare and stoichiometric. A learned potential (PET-OMat) chose its cut and starting positions, from which r²SCAN+U relaxed it, with its middle held. A reconstruction may have been missed.", "The remaining notes are on the crystal's structure and ground state.", "A crystal with this formula and space group has been made, but this one began from another, predicted structure, and needn't have the same arrangement of atoms.", "r²SCAN+U can choose the wrong magnetic order, or give one to a crystal that really has none.", "A U can give moments to a compound with one d electron that really has none, as it does the metal SrVO₃, and VO₂, whose ions really pair."], "caution": "Some of these results are doubtful; see the notes after them.", "structure": {"cell": {"a": 14.03, "b": 5.805, "c": 10.136}, "sites": [["Sr", "4a", 0.0494, 0.2311, 0], ["Sr", "4a", 0.1205, 0.1903, 0.357], ["Sr", "4a", 0.1302, 0.7291, 0.778], ["Sr", "4a", 0.205, 0.6918, 0.1333], ["V", "4a", 0.0283, 0.2755, 0.6471], ["V", "4a", 0.2227, 0.6973, 0.4886], ["O", "4a", 0.012, 0.0647, 0.7693], ["O", "4a", 0.0274, 0.4694, 0.2173], ["O", "4a", 0.046, 0.7836, 0.0046], ["O", "4a", 0.1222, 0.8639, 0.5362], ["O", "4a", 0.1385, 0.3852, 0.5846], ["O", "4a", 0.1992, 0.1398, 0.1315], ["O", "4a", 0.209, 0.4501, 0.9251], ["O", "4a", 0.2426, 0.5073, 0.3536]], "relaxed_in": "r²SCAN+U (U = 1 eV on V)", "starting_structure": "a calculated one from the Open Quantum Materials Database", "slab": {"atoms": 112, "thickness_A": 28.1, "surface_cell": {"a": 5.81, "b": 10.14, "gamma": 90.0}}}, "values": {"mean_surface_energy_J_per_m2": 0.9, "ionisation_energy_eV": [3.06, 1.74], "electron_affinity_eV": [1.93, 0.6], "filled_surface_states_above_valence_top_eV": 0.36, "empty_surface_states_below_conduction_bottom_eV": 0.21, "mean_tensile_surface_stress_averaged_over_directions_N_per_m": 0.2, "outer_atoms_move_out_from_slab_middle_A": [{"O": -0.03}, {"O": 0.06}], "moment_within_spheres_of_topmost_atoms_μB": [{"V": 1.13}, {"V": 0.71}], "their_moment_within_spheres_in_the_crystal_μB": [{"V": 0.72}, {"V": 0.7}]}, "ground_state": {"method": "r²SCAN+U", "program": "dft", "energy_above_hull_meV_per_atom": 8, "magnetic_order": "antiferromagnetic"}, "notes_on_the_results": {"notes": ["Those differ slightly, which adds to the error of any difference between the runs, and can by itself fail a check.", "The ionisation energy lies outside the usual range, so it may be wrong.", "Relaxing moves O atoms by up to 1.6 Å, so the values are of a face that has rearranged, and may no longer end as it was cut.", "The lowest of the face's empty states lies only 0.82 eV under the lower of the two vacuum levels. If it's on that side, it may reach well outside the face.", "A calculation of the band edges in HSE06 failed, since the slab's spins changed in one of its runs.", "In the slab's middle, the orbitals that have a U started from the crystal's own filling. Near its faces they went on from a thinner slab's, which had started from that too. The free atoms were slightly shaken. Some or all of the outer V ions ended in another filling than the crystal's. The outer ions' other fillings weren't searched, and one may lie lower.", "Another cut of this face, which the learned potential puts about as low or lower, wasn't calculated to the end or failed a check.", "The remaining notes are on the crystal's structure and ground state.", "Another structure of this formula, a measured one (COD 1008477) in space group I4/mmm, lies 8 meV per atom below the crystal."]}, "run_times": {"this_property": ["The learned potential PET-OMat, first guess at the structure, which DFT may not use (56 atoms): 17 s on 4 vCPUs (AMD EPYC).", "The learned potential PET-OMat, screening and relaxations of candidate slabs, 7 runs: from 9 s (at most 96 atoms) to 15 min (at most 200 atoms, 11 faces) on 16 vCPUs (AMD EPYC), summing to 26 min.", "r²SCAN+U single point, 3 runs (168 atoms, spin-polarised, cell with vacuum): from 42 min to 72 min (both of those: 8 k-points) on 32 vCPUs, summing to 3.0 h.", "r²SCAN+U single point, 21 runs (spin-polarised): from 52 s (56 atoms, 24 k-points) to 18 min (112 atoms, 8 k-points, cell with vacuum) on 16 vCPUs (Intel Xeon), summing to 2.4 h.", "r²SCAN+U single point, 10 runs (spin-polarised, cell with vacuum): from 7.9 min (112 atoms, 40 k-points) to 69 min (168 atoms, 40 k-points) on 32 vCPUs, summing to 6.2 h.", "r²SCAN+U relaxation in a fixed cell, 12 runs (spin-polarised): from 1.8 min (56 atoms, 16 k-points, 6 steps) to 95 min (168 atoms, 8 k-points, cell with vacuum, 21 steps) on 16 vCPUs, summing to 4.6 h.", "r²SCAN+U relaxation in a fixed cell, 4 runs (spin-polarised): from 8.9 min (56 atoms, 320 k-points, 7 steps) to 65 min (168 atoms, 21 k-points, cell with vacuum, 9 steps) on 32 vCPUs, summing to 2.4 h.", "r²SCAN+U single point with band energies, 3 runs (spin-polarised): from 28 s (56 atoms, 8 k-points, bands at 1 k-point) to 31 min (168 atoms, 10 k-points, bands at 22 k-points, cell with vacuum) on 16 vCPUs (Intel Xeon), summing to 46 min.", "r²SCAN+U single point with band energies (168 atoms, 40 k-points, bands at 22 k-points, spin-polarised, cell with vacuum): 43 min on 32 vCPUs (Intel Xeon).", "HSE06 single point with band energies (56 atoms, 8 k-points, bands at 2 k-points, spin-polarised): 3.5 min on 32 vCPUs (Intel Xeon).", "HSE06 single point (56 atoms, 6 k-points, spin-polarised, cell with vacuum): 77 min on 16 vCPUs (Intel Xeon).", "HSE06 single point, 2 runs (112 atoms, spin-polarised, cell with vacuum): 4.3 h (6 k-points) and 7.8 h (8 k-points) on 32 vCPUs.", "HSE06 single point, with its SCF unconverged (112 atoms, 8 k-points, spin-polarised, cell with vacuum): 33 min on 32 vCPUs (AMD EPYC).", "r²SCAN+U single point, with its SCF unconverged (168 atoms, 8 k-points, spin-polarised, cell with vacuum): 93 min on 32 vCPUs (Intel Xeon).", "r²SCAN+U single point, out of memory, 2 runs (168 atoms, spin-polarised, cell with vacuum): 10 s (8 k-points) and 72 s (40 k-points) on 32 vCPUs.", "Together these used 1005 vCPU-hours.", "These runs were for 7 cuts of its faces together."]}}